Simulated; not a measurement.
{"formula": "V3Te4", "space_group": "C2/m", "property": "dilute substitutional solute", "of": {"solute": "Sn"}, "method": {"name": "r²SCAN supercell, relaxed in a fixed cell and corrected for its strain", "program": "dft", "known_error": "In pure non-magnetic metals, plain r²SCAN missed 22 measured heats of solution by 0.13 eV on average and up to 0.5, 32 changes of volume by 0.6 Å³ and up to 3.8, with transition metals' the worst, and 18 bindings with a vacancy by 0.07 eV and up to 0.2, and all three heats at saturation were 0.3 to 0.7 eV too high; no compound was checked; no magnet was checked in this functional."}, "notes": ["One atom of Sn took the place of one of V or Te in a ferromagnetic supercell of 56 atoms that repeats every 10.6 Å, and the atoms were relaxed in the fixed cell. Each of four unlike sites was calculated.", "An element's sites are numbered in the order in which the structure lists them.", "The values leave out spin–orbit coupling.", "The remaining notes are on the crystal's structure and ground state.", "r²SCAN can give a metal moments that are too large, or that the real one lacks, and can choose the wrong order.", "r²SCAN's large moments on V made several metals' volumes over 5% too large in our tests."], "caution": "The crystal's structure or ground state is in some doubt; see the notes after the results.", "values": {"replaces": "V", "site": ["V", "4i", 0.2571, 0, 0.2873], "heat_of_solution_from_its_element_eV": 0.55, "chemical_potential_of_the_replaced_atom_for_that_heat_from_its_element_eV": -0.92, "heat_of_solution_at_saturation_eV": 0.72, "change_of_volume_Å3_per_solute_atom": 17.3}, "structure": {"cell": {"a": 14.035, "b": 3.998, "c": 6.931, "beta": 118.02}, "sites": [["V", "2a", 0, 0, 0], ["V", "4i", 0.2571, 0, 0.2873], ["Te", "4i", 0.1134, 0, 0.4518], ["Te", "4i", 0.3647, 0, 0.0253]], "relaxed_in": "r²SCAN", "starting_structure": "a measured one from the Crystallography Open Database"}, "ground_state": {"method": "r²SCAN", "program": "dft", "energy_above_hull_meV_per_atom": 0, "magnetic_order": "ferromagnetic", "kind_of_order_is_decided_in_this_method": false}, "notes_on_the_results": {"notes": ["Its heat of solution on V2 is 0.55 eV, counted from grey Sn (space group Fd-3m). That is for the growth of the host that favours the solute most, with a chemical potential, counted from the element at 0 K, of −0.92 eV for V, in equilibrium with solid VTe₂ (structure by analogy). The heat would be 0.83 eV on V1, 1.65 eV on Te2 and 1.76 eV on Te1, in the growth that favours each. At saturation the heat on V2 is 0.72 eV, with chemical potentials, counted from the elements at 0 K, of −0.17 eV for Sn and −0.92 eV for V, in equilibrium with solid VTe₂ (structure by analogy) and solid SnTe from the Materials Project. That heat depends on how stable solid VTe₂ really is, for which only a predicted structure was used. The higher the heat at saturation, the less dissolves. r²SCAN puts grey tin about 0.1 eV too low beside the metal, which raises a heat that is counted from it.", "With the Sn on V2, relaxing moves the nearest atoms: 6 Te by 0.06 to 0.21 Å outwards; 1 V by 0.10 Å inwards. The Sn ends 0.20 Å off the site, and as nearest neighbours has 6 Te at 2.85 to 3.12 Å and 1 V at 3.30 Å. By the cell's stress and the host's bulk modulus, each atom of Sn would swell the crystal by 17.3 Å³, or 71% of a mean atom's volume. For the fixed cell's strain, 0.03 eV has been taken off its energy there. For a large misfit, larger cells changed the heats by up to 0.2 eV in our three tests, and may change them by more. The Sn has next to no moment. It changes the crystal's net moment by −2.71 μB.", "On V1 the Sn would change the volume by +22.6 Å³, has next to no moment, and has 6 Te at 2.96 to 3.00 Å and 2 V at 3.30 Å. On Te2 it would change the volume by −1.1 Å³, has next to no moment, and has 5 V at 2.89 to 2.99 Å. On Te1 it would change the volume by −3.0 Å³, has a moment of 0.14 μB against the host's, and has 4 V at 2.83 to 2.89 Å and 1 Te at 3.09 Å.", "No site between the atoms was calculated. Each cell was relaxed again after the Sn had been pushed 0.3 Å off its place, so that no symmetry could hold it. That gained no more than 0.02 eV. A lower form may still have been missed. Zero-point motion and the entropy of vibrations are left out.", "The remaining notes are on the crystal's structure and ground state.", "Its volume ends 10% larger and its cell's b ends 8% longer than in the measured structure from which it began, which is beyond the usual error.", "Learned potentials relaxed some other structures of this formula and put them higher, and DFT didn't calculate them, so one may still be lower.", "The magnetic order is undecided, since the lowest states are too close to rank with confidence."]}, "run_times": {"this_property": ["Choice of a supercell: 3 s on 16 vCPUs (AMD EPYC).", "r²SCAN single point (7 atoms, 1,080 k-points, spin-polarised): 72 s on 16 vCPUs (AMD EPYC).", "r²SCAN single point, 7 runs (spin-polarised): from 74 s (7 atoms, 1,080 k-points) to 7.3 min (56 atoms, 135 k-points) on 16 vCPUs, summing to 34 min.", "r²SCAN relaxation in a fixed cell, 12 runs (56 atoms, 18 k-points, spin-polarised): from 84 s (5 steps) to 5.5 min (8 steps) on 16 vCPUs (AMD EPYC), summing to 38 min.", "Together these used 20 vCPU-hours.", "Its runs, timed or not, include those on the perfect crystal, but not any shared ones behind its elements' energies and its competing phases."]}}